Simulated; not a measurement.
{"formula": "CuAlHfS4", "space_group": "Imma", "property": "Seebeck coefficient against doping and temperature", "of": {"carriers": "holes"}, "method": {"name": "Boltzmann equation at a constant relaxation time, on HSE06's bands with spin–orbit coupling", "program": "The DFT code and BoltzTraP2 26.3.1", "known_error": "In our tests on 16 doped crystals with gaps under 1 eV in r²SCAN, it missed 66 measured coefficients by 20 μV/K in the median, and nine in ten by under 70. Our tests had bands that were fitted to HSE06's levels at fewer k-points."}, "notes": ["Each mass is that of one parabolic band with as many holes and the same conductivity or Seebeck coefficient.", "The values without an axis are for grains of all orientations side by side.", "While one sign of carrier conducts, the coefficient depends on how the relaxation time changes with energy, and not on its length. The second set of values has scattering in proportion to the density of states, which in doped crystals missed measurements by more, nearly always falling short, and sometimes had the wrong sign.", "The highest power factor is sought among the dopings of 10¹⁷ to 10²¹ per cm³ that give the coefficient the carriers' own sign, and leave the Fermi level within 0.5 eV of the gap.", "Doping only moves the Fermi level in the static crystal's bands, which is crude at 10²¹ per cm³. Phonon drag and polarons are left out, and whether the crystal can be so doped or so heated isn't calculated.", "The remaining notes are on the crystal's structure and ground state.", "r²SCAN puts Cu's and Ag's filled d levels too high, so such a compound's gap is typically 0.6 to 1.1 eV too narrow, and can close."], "caution": "Some of these results are doubtful; see the notes after them.", "values": {"net_doping_per_cm3": [1e+18, 1e+19, 1e+20, 1e+21], "seebeck_coefficient_microvolt_per_K": {"300 K": [524, 333, 175, 54], "600 K": [652, 454, 265, 101], "900 K": [687, 511, 315, 135]}, "seebeck_coefficient_with_scattering_by_density_of_states_microvolt_per_K": {"300 K": [401, 214, 93, 32], "600 K": [550, 355, 183, 61], "900 K": [481, 428, 241, 85]}, "seebeck_coefficient_by_axis_microvolt_per_K": {"a": {"300 K": [541, 349, 182, 48], "600 K": [653, 455, 262, 90], "900 K": [670, 502, 306, 122]}, "b": {"300 K": [525, 334, 173, 60], "600 K": [657, 460, 271, 111], "900 K": [698, 522, 328, 150]}, "c": {"300 K": [506, 317, 169, 56], "600 K": [646, 449, 262, 103], "900 K": [695, 508, 314, 134]}}, "conductivity_over_relaxation_time_1e18_per_ohm_m_s": {"300 K": [0.038, 0.37, 3.5, 35], "600 K": [0.035, 0.35, 3.5, 33], "900 K": [0.034, 0.34, 3.3, 31]}, "conductivity_over_relaxation_time_by_axis_1e18_per_ohm_m_s": {"a": {"300 K": [0.039, 0.39, 4.0, 38], "600 K": [0.039, 0.39, 3.9, 36], "900 K": [0.038, 0.37, 3.6, 32]}, "b": {"300 K": [0.033, 0.33, 3.2, 33], "600 K": [0.032, 0.32, 3.2, 32], "900 K": [0.032, 0.32, 3.2, 31]}, "c": {"300 K": [0.041, 0.39, 3.5, 33], "600 K": [0.035, 0.35, 3.4, 32], "900 K": [0.033, 0.33, 3.2, 30]}}, "undoped_seebeck_coefficient_microvolt_per_K": {"600 K": -318, "900 K": -190}, "undoped_seebeck_coefficient_with_scattering_by_density_of_states_microvolt_per_K": {"600 K": -849, "900 K": -576}, "undoped_seebeck_coefficient_by_axis_microvolt_per_K": {"a": {"600 K": -480, "900 K": -314}, "b": {"600 K": -307, "900 K": -196}, "c": {"600 K": 9, "900 K": 89}}, "undoped_conductivity_over_relaxation_time_1e18_per_ohm_m_s": {"600 K": 0.00013, "900 K": 0.0082}, "undoped_conductivity_over_relaxation_time_by_axis_1e18_per_ohm_m_s": {"a": {"600 K": 0.00018, "900 K": 0.012}, "b": {"600 K": 0.00011, "900 K": 0.0077}, "c": {"600 K": 8.7e-05, "900 K": 0.0054}}, "undoped_carriers_of_each_sign_per_cm3": {"600 K": 1100000000000000.0, "900 K": 8.1e+16}, "fermi_level_below_the_valence_band_top_eV": {"300 K": [-0.08, -0.01, 0.06, 0.23], "600 K": [-0.23, -0.11, 0.02, 0.22], "900 K": [-0.41, -0.24, -0.05, 0.19]}, "conductivity_mass_in_electron_masses": {"300 K": [0.75, 0.76, 0.8, 0.81], "600 K": [0.8, 0.8, 0.8, 0.84], "900 K": [0.84, 0.84, 0.84, 0.9]}, "seebeck_mass_in_electron_masses": {"300 K": [1.3, 1.3, 1.7, 1.8], "600 K": [1.7, 1.7, 1.8, 1.8], "900 K": [1.8, 1.8, 1.8, 1.8]}, "highest_power_factor_over_relaxation_time_1e10_W_per_m_K2_s": {"300 K": 14, "600 K": 37, "900 K": 58}, "doping_at_that_power_factor_per_cm3": {"300 K": 3e+20, "600 K": 5e+20, "900 K": 8e+20}, "seebeck_coefficient_at_that_power_factor_microvolt_per_K": {"300 K": 108, "600 K": 140, "900 K": 154}, "gap_of_these_bands_eV": 1.08}, "structure": {"cell": {"a": 7.129, "b": 7.208, "c": 10.253}, "sites": [["Cu", "4e", 0, 0.25, 0.6332], ["Al", "4c", 0.25, 0.25, 0.25], ["Hf", "4a", 0, 0, 0], ["S", "8h", 0, 0.0218, 0.2481], ["S", "8i", 0.2486, 0.25, 0.0067]], "relaxed_in": "r²SCAN", "starting_structure": "a calculated one from the Alexandria database"}, "ground_state": {"method": "r²SCAN", "program": "dft", "energy_above_hull_meV_per_atom": 40, "magnetic_order": "none"}, "notes_on_the_results": {"notes": ["HSE06's levels were calculated at every k-point. A rough fit to them, from r²SCAN's bands, served only to choose the first of those k-points.", "The bands have a gap of 1.08 eV, against a gap of 0.37 eV in r²SCAN with spin–orbit coupling.", "Within 0.3 eV of their top, the valence bands have maxima at Γ (one valley), at Γ (one valley, 0.05 eV lower) and at Γ (one valley, 0.11 eV lower).", "The sums count the calculated bands' states within 1.2 eV of the band edges, with BoltzTraP2's limit on the Fermi function's argument (fd._FD_XMAX) set to 60. For the second set, our script finds the mean squared velocity at each energy in bins of 0.005 meV, on up to eight randomly shifted k-meshes.", "BoltzTraP2 interpolated the bands from 152 k-points that symmetry leaves distinct, and misses further points near the edges by about 2 meV. As a check, the sums were repeated with those further points in the interpolation, with other random shifts. That changes the given tables of Seebeck coefficients and conductivities by 2% or less, with a coefficient's size taken as at least 86 μV/K and at most 500.", "The undoped crystal's own electrons and holes change the coefficient by 10 μV/K or more up to 10¹⁸ per cm³ at 900 K, and the second set's often at heavier doping and lower temperature too. Those values hang on the gap, and on giving electrons and holes the same relaxation time.", "The undoped values hang on the gap, and the coefficient above all on the assumption that electrons and holes have the same relaxation time. At 600 and 900 K they hold only for a perfect crystal, since a real one's defects can outnumber so few carriers. At 300 K so few carriers cross the gap that they aren't given."]}, "run_times": {"this_property": ["r²SCAN+SOC single point with band energies, 5 runs (14 atoms, 72 k-points): from 10 s (bands at 6 k-points) to 67 s (bands at 73 k-points) on 16 vCPUs, summing to 2.7 min.", "Gaussian-process model of a hybrid's correction to the bands, 4 runs: 1 s each on 4 vCPUs (AMD EPYC), summing to 4 s.", "HSE06+SOC single point with band energies, 3 runs (14 atoms, 16 k-points, light settings): from 1.9 min to 2.2 min (both of those: bands at 12 k-points) on 16 vCPUs, summing to 6.0 min.", "HSE06+SOC single point with band energies, 2 runs (14 atoms, 16 k-points, bands at 90 k-points, light settings): 13 to 18 min each on 16 vCPUs (Intel Xeon).", "BoltzTraP2, band interpolation and Boltzmann transport, 2 runs (14 atoms, 9 bands): 20 s (152 irreducible k-points) and 20 s (180 irreducible k-points) on 4 vCPUs (Intel Xeon).", "BoltzTraP2, band interpolation and search for valleys (14 atoms, 9 bands, 152 irreducible k-points): 3 s on 4 vCPUs (Intel Xeon).", "Together these used 11 vCPU-hours."]}}